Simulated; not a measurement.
{"formula": "Zn3Ta2O8", "space_group": "C2/c", "property": "orbital make-up of the electronic states", "method": {"name": "r²SCAN, with Löwdin's projections of the states", "program": "our DFT code", "known_error": "In our tests on 61 crystals, our DFT code and VASP agreed within 0.05 eV on a centre and 1 point on a share nine times in ten, but another choice of orbitals often changes a share by 10 to 60% of itself, and typically moves a centre by 0.1 eV, or by 0.3 for an early metal's d and 0.7 for a metal's p."}, "notes": ["Our DFT code projects the states on free atoms' orbitals, made orthogonal by Löwdin's method, and our own script averages over energy, so counts and shares are approximate.", "A shell's centre is the mean energy of the middle 80% of its filled states, over all its element's atoms, and its marks are the means around their 10% and 90% points. Its count includes its share of the bonds, so a formally empty shell has one too.", "What a shell has below the lowest energy that is counted, as in the 2s bands of N, O and F, is left out, so its count can be short.", "In our tests against measurement (in arXiv:1505.05245 and arXiv:2007.11150), r²SCAN put the d states of Zn and Cd 1.6 to 3.2 eV too high.", "Energies are from the valence-band top, and states are counted down to −12 eV, or −17 for Zn 3d. A shell may have gaps between its marks, so its centre is a mean and needn't be a level. Weight in a distant band can pull a mark far out, and the centre too.", "The shares of the highest filled and the lowest empty state are means over any states that are degenerate with them. Those within 0.3 eV can differ, since a flatter band nearby can outweigh that state.", "The rest of the states lies in shells that aren't named, such as most elements' outer s, or in no orbital, as between the atoms. At the lowest empty state it is so large that the named shells are a poor description. Most metals' empty p shells aren't projected on, so their neighbours' counts and shares take in part of that weight.", "These states are calculated without spin–orbit coupling, which would split Ta 5d.", "The remaining notes are on the crystal's structure and ground state.", "In a wide-gap oxide of Ti, V, Nb, Ta, Mo or W, the gap in r²SCAN is typically 0 to 15% below the measured edge of absorption, by our tests."], "values": {"filled_shells": {"Zn 3d": {"electrons_per_atom": 9.9, "centre_eV": -4.08, "lower_mark_eV": -5.2, "upper_mark_eV": -1.7}, "Ta 5d": {"electrons_per_atom": 2.3, "centre_eV": -3.59, "lower_mark_eV": -5.4, "upper_mark_eV": -1.3}, "O 2p": {"electrons_per_atom": 5.1, "centre_eV": -2.4, "lower_mark_eV": -5.2, "upper_mark_eV": -0.4}}, "shares_within_0.3_eV_of_the_valence_band_top_percent": {"O 2p": 86, "Zn 3d": 11, "Ta 5d": 1, "the rest": 2}, "shares_within_0.3_eV_of_the_conduction_band_bottom_percent": {"Ta 5d": 52, "O 2p": 12, "the rest": 35}, "shares_of_the_highest_filled_state_percent": {"O 2p": 88, "Zn 3d": 10, "Ta 5d": 1, "the rest": 2}, "shares_of_the_lowest_empty_state_percent": {"Ta 5d": 19, "O 2p": 8, "the rest": 72}}, "structure": {"cell": {"a": 8.865, "b": 8.411, "c": 9.504, "beta": 116.09}, "sites": [["Zn", "4e", 0, 0.2378, 0.25], ["Zn", "8f", 0.1579, 0.4778, 0.9954], ["Ta", "8f", 0.0813, 0.1424, 0.6272], ["O", "8f", 0.0401, 0.1014, 0.1045], ["O", "8f", 0.0547, 0.3639, 0.5905], ["O", "8f", 0.15, 0.1345, 0.8552], ["O", "8f", 0.1968, 0.3767, 0.3548]], "relaxed_in": "r²SCAN", "starting_structure": "a calculated one from the Materials Project"}, "ground_state": {"method": "r²SCAN", "program": "our DFT code", "energy_above_hull_meV_per_atom": 0, "magnetic_order": "none"}, "run_times": {"this_property": ["Our DFT code, r²SCAN single point with density of states (26 atoms, 75 k-points, 700-point k-mesh for the density of states): 55 s on 16 vCPUs (Intel Xeon)."]}}